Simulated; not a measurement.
{"material": "Mo₂S₃ on SiGe(110)", "family": "metallic compounds on silicon and germanium", "design": {"semiconductor": "SiGe", "face": "(110)", "contact": "Mo2S3"}, "name": "Mo₂S₃ on SiGe(110)", "semiconductor": "SiGe", "semiconductor_face": "(110)", "contact": "Mo2S3", "contact_structure": "relaxed from COD 1527605", "contact_space_group": "P2_1/m", "spin": "none, so any magnetic order is left out", "terminating_element": null, "segregated_element": null, "method": "Periodic cells of alternating semiconductor and contact, each with two interfaces and its own orientation of the contact, which takes the strain. The learned potential PET-MAD chose each cell's endings and arrangement. Our DFT code then relaxed all but the semiconductor's middle in r²SCAN (PAW, 480 eV). A barrier joins r²SCAN's Fermi level to the bulk's HSE06 band edges through the electrostatic potential in that middle, with spin–orbit coupling in the valence edge. It and the interface energy are means of the cell's two interfaces. The interface energy is against the bulk semiconductor and the strained contact, whose strain energy is the learned potential's, at the chemical potentials given, which are in the middle of any range that is left free, and against the pure element for any added atoms. That with no reservoir has each cell at the potentials that favour it least, of those that the two crystals allow. A relaxation has settled once its forces are under 0.12 eV/Å and the next step promises under 0.03 eV, or once they are under 0.35 eV/Å and two steps have gained under 0.03 eV.", "check_against_measurements": {"summary": "This method failed its comparison with measurements on such contacts. Against published barriers of 12 compound contacts on Si and Ge, half of them sputtered nitrides and most with one reading, it was 0.30 eV off (root mean square). The difference between two contacts was 0.36 eV off, which is worse than the 0.26 eV of predicting none, and had the right sign in only 7 of 18 pairs that differ by 0.2 eV or more. Three of the nitrides, including the worst miss, had an amorphous layer at the interface, which the calculation lacks, but it fails without them too. SiGe and interface energies are unchecked. So these values are this method's, and aren't known to be a real contact's.", "properties": {}}, "notes": ["every interface is clean and at 0 K; the search lets the outer 3 to 4 Å of each crystal mix, which for a reactive metal can take up most or all of the contact, as that may be only 11 Å thick", "the search is short and can miss the lowest arrangement, and the barriers have no image lowering or band bending", "the k-mesh is shifted to leave out the zone's centre, so states at a band's very edge aren't sampled; a negative barrier means that the Fermi level lies in the band, and its size is rough", "VASP supplied the band edges' small steps from the k-mesh to the true extrema, and the spin–orbit shift", "SiGe is an ordered crystal, which stands for the alloy with equal parts"], "caution": "Some of these results are doubtful; see the notes after them.", "electron_barrier_eV": 0.58, "hole_barrier_eV": 0.46, "hse06_band_gap_eV": 1.03, "interface_energy_J_per_m2": 0.66, "interface_energy_with_no_reservoir_J_per_m2": 1.28, "values_are": "means over the cells", "cells_without_a_result": 0, "barrier_standard_error_eV": 0.12, "barrier_standard_error_is": "from the difference between a cell's two interfaces", "chemical_potentials_against_the_elements_eV": {"Si": 0.01, "Ge": 0.01, "Mo": -1.02, "S": -0.68}, "cells": [{"contact_face": "(10-1)", "contact_strains_percent": [5.8, 1.4], "area_angstrom2": 65.2, "formula": "Ge36Mo16S35Si38", "electron_barrier_eV": 0.45, "hole_barrier_eV": 0.59, "interface_energy_J_per_m2": 0.33, "rough_electron_barriers_at_the_semiconductors_upper_and_lower_faces_from_the_field_in_its_middle_eV": [0.79, 0.1], "k_mesh": [4, 4, 1], "largest_force_eV_per_angstrom": 0.104, "relaxation_settled": true, "thickest_mixed_layer_angstrom": 1.1, "contact_atoms": 51, "contact_atoms_over_3.6_angstrom_from_the_semiconductors": 39, "structure_from_the_learned_potential": {"lattice_angstrom": [[3.921, 5.545, 0.0], [-7.841, 5.545, 0.0], [-3.664, -1.239, 39.324]], "species": ["Mo", "Mo", "S", "S", "S", "S", "S", "S", "S", "S", "S", "S", "S", "Si", "S", "Ge", "Si", "Si", "Ge", "Ge", "Si", "Si", "Ge", "Si", "Ge", "Ge", "Si", "Si", "Ge", "Ge", "Si", "Si", "Si", "Si", "Ge", "Ge", "Ge", "Si", "Si", "Si", "Ge", "Ge", "Ge", "Si", "Si", "Si", "Ge", "Ge", "Ge", "Si", "Si", "Si", "Ge", "Ge", "Ge", "Si", "Si", "Si", "Ge", "Ge", "Ge", "Si", "Si", "Si", "Ge", "Ge", "Ge", "Si", "Si", "Si", "Ge", "Ge", "Ge", "Ge", "Si", "Ge", "Ge", "Si", "Si", "Si", "Ge", "Si", "Ge", "Si", "Ge", "S", "Si", "Ge", "S", "S", "Si", "S", "S", "S", "S", "S", "S", "S", "S", "Mo", "Mo", "Mo", "Mo", "Mo", "Mo", "Mo", "Mo", "S", "S", "S", "S", "S", "S", "S", "S", "S", "S", "S", "S", "Mo", "Mo", "Mo", "Mo", "Mo", "Mo"], "cartesian_positions_angstrom": [[-3.061, 8.15, -16.626], [-4.783, 5.662, -16.519], [-2.426, 5.892, -16.381], [-0.661, 8.726, -16.305], [-1.12, 2.852, -16.012], [-3.414, 10.698, -15.951], [1.02, 5.564, -15.806], [-5.401, 7.987, -15.995], [-5.136, 5.638, -13.394], [-2.772, 3.014, -13.294], [1.306, 3.433, -13.226], [-1.145, 5.948, -13.018], [-3.473, 8.583, -12.636], [-5.299, 7.514, -12.272], [-0.565, 0.5, -12.134], [-4.26, 4.074, -11.948], [-1.758, 7.628, -11.831], [-1.544, 2.372, -11.7], [-0.143, 4.336, -11.702], [-5.753, 6.892, -9.951], [-0.075, 0.322, -9.989], [-3.902, 5.359, -9.842], [-1.949, 6.741, -9.671], [0.097, 5.519, -9.643], [-2.059, 1.552, -9.543], [-3.915, 9.764, -8.061], [-5.794, 8.286, -7.954], [-2.019, 8.292, -7.859], [-3.98, 4.128, -7.79], [0.071, 4.091, -7.765], [-1.979, 2.869, -7.648], [-3.951, 5.557, -5.87], [-7.821, 5.515, -5.965], [0.015, 5.547, -5.865], [-1.976, 6.924, -5.879], [-5.873, 6.953, -5.922], [1.982, 6.902, -5.826], [-1.96, 8.317, -3.921], [-5.881, 8.317, -3.921], [-1.96, 2.772, -3.921], [-3.921, 4.158, -3.921], [-3.921, 9.703, -3.921], [0.0, 4.158, -3.921], [-3.921, 5.545, -1.96], [0.0, 0.0, -1.96], [0.0, 5.545, -1.96], [-1.96, 6.931, -1.96], [-5.881, 6.931, -1.96], [1.96, 6.931, -1.96], [-1.96, 8.317, 0.0], [-5.881, 8.317, 0.0], [-1.96, 2.772, 0.0], [-3.921, 4.158, 0.0], [-3.921, 9.703, 0.0], [0.0, 4.158, 0.0], [-3.921, 5.545, 1.96], [-7.841, 5.545, 1.96], [0.0, 5.545, 1.96], [-1.96, 6.931, 1.96], [-5.881, 6.931, 1.96], [1.96, 6.931, 1.96], [-1.96, 8.317, 3.921], [1.96, 2.772, 3.921], [-1.96, 2.772, 3.921], [-3.921, 4.158, 3.921], [-3.921, 9.703, 3.921], [0.0, 4.158, 3.921], [-3.927, 5.558, 5.865], [-7.851, 5.545, 5.874], [0.006, 5.524, 5.921], [-1.946, 6.908, 5.846], [-5.898, 6.945, 5.902], [1.958, 6.946, 5.926], [-3.966, 9.645, 7.77], [-1.956, 8.363, 7.734], [-3.904, 4.162, 7.812], [0.018, 4.161, 7.927], [-1.94, 2.784, 7.938], [-5.914, 8.232, 7.948], [-4.073, 5.759, 9.591], [-1.999, 7.004, 9.654], [-3.773, 11.018, 9.706], [2.039, 6.794, 9.832], [-0.053, 5.596, 9.902], [-5.976, 7.149, 10.125], [-4.098, 9.719, 11.432], [-2.542, 8.284, 11.612], [-3.47, 4.881, 11.706], [0.2, 4.724, 11.869], [-1.626, 1.707, 12.071], [-1.577, 3.74, 12.501], [-4.88, 3.522, 12.849], [-3.345, 6.8, 12.971], [-1.996, 3.871, 14.759], [-0.051, 6.583, 14.834], [1.43, 3.443, 14.758], [-0.378, 0.571, 14.954], [-4.896, 5.842, 15.389], [-3.077, 8.707, 15.437], [-4.66, 3.389, 15.411], [-2.496, 6.443, 15.445], [0.082, 4.583, 16.311], [-1.994, 1.503, 16.325], [2.792, 4.354, 16.447], [1.028, 1.872, 16.472], [-2.221, 8.287, 17.576], [-4.331, 5.229, 17.536], [-1.954, 5.858, 17.628], [-3.787, 2.93, 17.568], [1.479, 5.472, 18.009], [-0.59, 2.808, 17.814], [-4.861, 7.905, 18.072], [-6.824, 5.134, 18.076], [-2.243, 8.17, 20.244], [-4.272, 5.378, 20.238], [-0.856, 5.073, 20.269], [-2.667, 2.213, 20.451], [2.521, 4.749, 20.659], [0.751, 1.905, 20.533], [-4.707, 8.018, 20.748], [-6.873, 4.983, 20.693], [-2.36, 5.931, 21.826], [-4.038, 3.432, 21.841], [0.534, 5.924, 21.949], [-1.17, 3.452, 21.936]]}, "structure_relaxed_in_r2scan": {"lattice_angstrom": [[3.921, 5.545, 0.0], [-7.841, 5.545, 0.0], [-3.631, -1.216, 39.436]], "species": ["Mo", "Mo", "S", "S", "S", "S", "S", "S", "S", "S", "S", "S", "S", "Si", "S", "Ge", "Si", "Si", "Ge", "Ge", "Si", "Si", "Ge", "Si", "Ge", "Ge", "Si", "Si", "Ge", "Ge", "Si", "Si", "Si", "Si", "Ge", "Ge", "Ge", "Si", "Si", "Si", "Ge", "Ge", "Ge", "Si", "Si", "Si", "Ge", "Ge", "Ge", "Si", "Si", "Si", "Ge", "Ge", "Ge", "Si", "Si", "Si", "Ge", "Ge", "Ge", "Si", "Si", "Si", "Ge", "Ge", "Ge", "Si", "Si", "Si", "Ge", "Ge", "Ge", "Ge", "Si", "Ge", "Ge", "Si", "Si", "Si", "Ge", "Si", "Ge", "Si", "Ge", "S", "Si", "Ge", "S", "S", "Si", "S", "S", "S", "S", "S", "S", "S", "S", "Mo", "Mo", "Mo", "Mo", "Mo", "Mo", "Mo", "Mo", "S", "S", "S", "S", "S", "S", "S", "S", "S", "S", "S", "S", "Mo", "Mo", "Mo", "Mo", "Mo", "Mo"], "cartesian_positions_angstrom": [[-3.076, 8.143, -16.682], [-4.798, 5.707, -16.549], [-2.423, 5.878, -16.45], [-0.687, 8.742, -16.352], [-1.16, 2.873, -16.088], [-3.387, 10.681, -16.01], [1.029, 5.57, -15.881], [-5.391, 8.002, -16.033], [-5.158, 5.65, -13.334], [-2.784, 3.056, -13.259], [1.31, 3.444, -13.196], [-1.132, 5.933, -13.0], [-3.442, 8.572, -12.636], [-5.289, 7.535, -12.24], [-0.593, 0.468, -12.118], [-4.268, 4.087, -11.888], [-1.73, 7.612, -11.811], [-1.555, 2.358, -11.686], [-0.152, 4.316, -11.675], [-5.75, 6.905, -9.921], [-0.066, 0.312, -9.971], [-3.888, 5.368, -9.793], [-1.933, 6.744, -9.65], [0.108, 5.512, -9.62], [-2.057, 1.548, -9.528], [-3.922, 9.756, -8.049], [-5.812, 8.294, -7.916], [-2.011, 8.289, -7.839], [-3.982, 4.13, -7.772], [0.056, 4.097, -7.751], [-1.991, 2.865, -7.636], [-3.951, 5.553, -5.86], [-7.823, 5.524, -5.964], [0.012, 5.548, -5.856], [-1.981, 6.923, -5.872], [-5.872, 6.952, -5.912], [1.979, 6.904, -5.821], [-1.96, 8.317, -3.921], [-5.881, 8.317, -3.921], [-1.96, 2.772, -3.921], [-3.921, 4.158, -3.921], [-3.921, 9.703, -3.921], [0.0, 4.158, -3.921], [-3.921, 5.545, -1.96], [0.0, 0.0, -1.96], [0.0, 5.545, -1.96], [-1.96, 6.931, -1.96], [-5.881, 6.931, -1.96], [1.96, 6.931, -1.96], [-1.96, 8.317, 0.0], [-5.881, 8.317, 0.0], [-1.96, 2.772, 0.0], [-3.921, 4.158, 0.0], [-3.921, 9.703, 0.0], [0.0, 4.158, 0.0], [-3.921, 5.545, 1.96], [-7.841, 5.545, 1.96], [0.0, 5.545, 1.96], [-1.96, 6.931, 1.96], [-5.881, 6.931, 1.96], [1.96, 6.931, 1.96], [-1.96, 8.317, 3.921], [1.96, 2.772, 3.921], [-1.96, 2.772, 3.921], [-3.921, 4.158, 3.921], [-3.921, 9.703, 3.921], [0.0, 4.158, 3.921], [-3.932, 5.565, 5.856], [-7.853, 5.544, 5.863], [0.002, 5.528, 5.912], [-1.948, 6.912, 5.84], [-5.908, 6.95, 5.902], [1.957, 6.94, 5.914], [-3.983, 9.655, 7.767], [-1.966, 8.374, 7.708], [-3.915, 4.171, 7.797], [0.016, 4.155, 7.9], [-1.952, 2.798, 7.9], [-5.918, 8.222, 7.946], [-4.111, 5.775, 9.556], [-2.012, 7.014, 9.637], [-3.769, 11.043, 9.67], [2.03, 6.795, 9.785], [-0.068, 5.601, 9.866], [-5.993, 7.168, 10.142], [-4.117, 9.737, 11.397], [-2.572, 8.295, 11.57], [-3.495, 4.883, 11.657], [0.184, 4.744, 11.851], [-1.653, 1.718, 12.048], [-1.6, 3.756, 12.458], [-4.925, 3.545, 12.813], [-3.37, 6.804, 12.925], [-2.025, 3.907, 14.702], [0.0, 6.605, 14.801], [1.432, 3.472, 14.751], [-0.317, 0.529, 14.962], [-4.87, 5.815, 15.372], [-3.092, 8.683, 15.422], [-4.676, 3.338, 15.372], [-2.46, 6.429, 15.419], [0.105, 4.593, 16.342], [-1.967, 1.441, 16.34], [2.806, 4.312, 16.459], [1.036, 1.893, 16.471], [-2.211, 8.332, 17.567], [-4.348, 5.215, 17.545], [-1.941, 5.87, 17.608], [-3.778, 2.914, 17.529], [1.483, 5.418, 18.028], [-0.608, 2.811, 17.821], [-4.821, 7.858, 18.07], [-6.784, 5.106, 18.123], [-2.242, 8.186, 20.228], [-4.266, 5.373, 20.262], [-0.875, 5.078, 20.299], [-2.612, 2.198, 20.483], [2.546, 4.748, 20.726], [0.802, 1.89, 20.565], [-4.672, 8.018, 20.805], [-6.849, 4.958, 20.752], [-2.363, 5.954, 21.857], [-4.0, 3.464, 21.85], [0.53, 5.943, 21.978], [-1.145, 3.471, 21.959]]}}, {"contact_face": "(10-1)", "contact_strains_percent": [-0.3, -4.4], "area_angstrom2": 87.0, "formula": "Ge54Mo24S49Si55", "electron_barrier_eV": 0.48, "hole_barrier_eV": 0.56, "interface_energy_J_per_m2": 0.5, "rough_electron_barriers_at_the_semiconductors_upper_and_lower_faces_from_the_field_in_its_middle_eV": [0.31, 0.65], "k_mesh": [4, 4, 1], "largest_force_eV_per_angstrom": 0.166, "relaxation_settled": true, "thickest_mixed_layer_angstrom": 0.8, "contact_atoms": 73, "contact_atoms_over_3.6_angstrom_from_the_semiconductors": 60, "structure_from_the_learned_potential": {"lattice_angstrom": [[7.841, 5.545, 0.0], [-7.841, 5.545, 0.0], [-3.779, 0.718, 42.824]], "species": ["Mo", "Mo", "Mo", "S", "S", "S", "S", "S", "S", "S", "S", "S", "S", "S", "S", "S", "S", "S", "Si", "Si", "Ge", "Si", "Ge", "Ge", "Ge", "S", "Ge", "Ge", "Si", "Si", "Ge", "Ge", "Si", "Si", "Si", "Ge", "Si", "Ge", "Si", "Si", "Ge", "Ge", "Ge", "Si", "Si", "Ge", "Si", "Ge", "Si", "Ge", "Si", "Si", "Si", "Si", "Ge", "Ge", "Ge", "Ge", "Si", "Si", "Si", "Si", "Ge", "Ge", "Ge", "Ge", "Si", "Si", "Si", "Si", "Ge", "Ge", "Ge", "Ge", "Si", "Si", "Si", "Si", "Ge", "Ge", "Ge", "Ge", "Si", "Si", "Si", "Si", "Ge", "Ge", "Ge", "Ge", "Si", "Si", "Si", "Si", "Ge", "Ge", "Ge", "Ge", "Si", "Si", "Si", "Si", "Ge", "Ge", "Ge", "Ge", "Ge", "Ge", "Si", "Ge", "Ge", "Si", "Si", "Si", "Si", "Ge", "Si", "Ge", "Si", "Si", "Ge", "Ge", "Si", "S", "Si", "Ge", "Si", "Ge", "Si", "S", "S", "S", "S", "S", "S", "S", "S", "S", "S", "S", "S", "S", "S", "Mo", "Mo", "Mo", "Mo", "Mo", "Mo", "Mo", "Mo", "Mo", "Mo", "Mo", "Mo", "S", "S", "S", "S", "S", "S", "S", "S", "S", "S", "S", "S", "S", "S", "S", "S", "S", "S", "Mo", "Mo", "Mo", "Mo", "Mo", "Mo", "Mo", "Mo", "Mo"], "cartesian_positions_angstrom": [[5.209, 6.218, -18.401], [2.711, 8.001, -18.346], [-0.093, 10.02, -18.274], [-5.554, 4.809, -18.192], [-2.874, 2.998, -18.212], [-0.352, 1.233, -18.2], [2.513, 2.378, -17.799], [-2.633, 6.114, -17.71], [-0.039, 4.333, -17.702], [0.326, 7.577, -17.671], [-2.404, 9.382, -17.666], [2.897, 5.674, -17.677], [0.021, 10.008, -15.66], [2.783, 8.319, -15.332], [-4.321, 6.16, -15.19], [4.91, 5.661, -15.006], [-1.889, 3.708, -15.0], [2.047, 3.682, -14.906], [-3.889, 4.288, -14.314], [0.148, 0.242, -14.08], [-1.771, 1.679, -13.83], [3.277, 5.082, -13.798], [2.059, 1.671, -13.8], [-0.219, 5.596, -13.848], [1.865, 7.014, -13.712], [-1.947, 7.078, -13.409], [0.045, 9.914, -11.964], [-3.931, 4.092, -11.877], [-1.82, 8.404, -11.779], [1.897, 8.383, -11.752], [3.96, 4.119, -11.72], [0.011, 4.143, -11.762], [-1.979, 2.752, -11.677], [2.02, 2.751, -11.634], [-3.874, 5.579, -9.938], [-1.913, 6.989, -9.825], [0.008, 11.074, -9.854], [1.92, 6.937, -9.818], [3.901, 5.562, -9.817], [-0.017, 5.524, -9.806], [5.889, 6.897, -9.752], [-5.873, 6.887, -9.737], [-3.902, 4.178, -7.93], [1.972, 8.327, -7.862], [-1.964, 8.315, -7.836], [0.002, 9.693, -7.874], [-1.958, 2.775, -7.827], [3.919, 4.166, -7.848], [1.969, 2.768, -7.811], [0.006, 4.152, -7.831], [-3.915, 5.529, -5.915], [0.0, -0.008, -5.899], [0.006, 5.551, -5.88], [3.918, 5.546, -5.882], [1.969, 6.944, -5.89], [-1.961, 6.928, -5.878], [5.882, 6.927, -5.874], [-5.874, 6.916, -5.867], [-1.96, 8.317, -3.921], [1.96, 2.772, -3.921], [1.96, 8.317, -3.921], [-1.96, 2.772, -3.921], [-3.921, 4.158, -3.921], [0.0, 9.703, -3.921], [0.0, 4.158, -3.921], [3.921, 4.158, -3.921], [0.0, 0.0, -1.96], [3.921, 5.545, -1.96], [-3.921, 5.545, -1.96], [0.0, 5.545, -1.96], [-1.96, 6.931, -1.96], [-5.881, 6.931, -1.96], [1.96, 6.931, -1.96], [5.881, 6.931, -1.96], [1.96, 2.772, 0.0], [-1.96, 2.772, 0.0], [-1.96, 8.317, 0.0], [1.96, 8.317, 0.0], [0.0, 9.703, 0.0], [3.921, 4.158, 0.0], [-3.921, 4.158, 0.0], [0.0, 4.158, 0.0], [3.921, 5.545, 1.96], [0.0, 5.545, 1.96], [-7.841, 5.545, 1.96], [-3.921, 5.545, 1.96], [-5.881, 6.931, 1.96], [5.881, 6.931, 1.96], [-1.96, 6.931, 1.96], [1.96, 6.931, 1.96], [-1.96, 2.772, 3.921], [1.96, 8.317, 3.921], [1.96, 2.772, 3.921], [-1.96, 8.317, 3.921], [3.921, 4.158, 3.921], [0.0, 4.158, 3.921], [0.0, 9.703, 3.921], [-3.921, 4.158, 3.921], [-0.007, 5.546, 5.882], [-3.923, 5.564, 5.872], [3.93, 5.538, 5.877], [-0.032, -0.017, 5.902], [5.883, 6.956, 5.899], [1.958, 6.908, 5.856], [-5.903, 6.917, 5.89], [-1.963, 6.949, 5.919], [3.901, 4.134, 7.822], [-3.958, 4.174, 7.808], [1.944, 8.318, 7.785], [-0.031, 9.664, 7.866], [0.061, 4.208, 7.872], [-1.943, 2.853, 7.846], [1.952, 2.73, 7.88], [-2.008, 8.243, 7.976], [3.862, 5.686, 9.646], [5.905, 6.94, 9.727], [-0.032, 11.07, 9.825], [2.028, 7.171, 9.858], [0.096, 5.582, 9.882], [-4.085, 5.317, 9.913], [-5.86, 6.95, 9.91], [-2.033, 6.718, 9.914], [2.941, 9.018, 11.373], [3.964, 4.547, 11.447], [2.48, 2.998, 11.779], [0.098, 4.206, 11.885], [-1.586, 2.327, 11.91], [-0.506, 9.878, 11.938], [-1.904, 7.584, 12.152], [-3.432, 2.889, 12.847], [1.541, 9.548, 12.89], [-3.935, 7.436, 13.061], [-0.698, 6.073, 13.174], [6.922, 6.267, 13.183], [1.988, 2.101, 16.104], [-3.269, 5.834, 16.144], [-0.685, 3.913, 16.229], [2.338, 5.416, 16.127], [4.972, 3.604, 16.172], [-0.259, 7.298, 16.214], [5.277, 6.812, 16.699], [2.58, 8.571, 16.69], [-0.001, 10.374, 16.691], [-5.568, 5.339, 16.972], [-0.205, 1.582, 16.975], [-3.032, 3.599, 16.999], [1.406, 4.005, 17.76], [-3.905, 7.768, 17.752], [-1.259, 5.897, 17.774], [3.937, 4.959, 17.833], [-1.314, 8.624, 17.889], [1.372, 6.729, 17.856], [5.652, 7.305, 19.024], [0.306, 11.011, 19.026], [3.056, 9.074, 19.032], [0.12, 2.268, 19.125], [-5.182, 5.889, 19.137], [-2.497, 4.104, 19.156], [2.984, 3.546, 19.443], [-2.315, 7.203, 19.431], [0.351, 5.354, 19.42], [5.849, 4.884, 19.636], [0.652, 8.595, 19.624], [3.286, 6.706, 19.64], [5.7, 7.392, 21.704], [0.424, 11.08, 21.684], [3.07, 9.198, 21.688], [0.795, 3.211, 21.852], [-4.461, 6.923, 21.838], [-1.81, 5.114, 21.859], [3.622, 4.462, 22.326], [-1.612, 8.213, 22.283], [1.064, 6.365, 22.24], [5.879, 4.992, 22.401], [0.675, 8.706, 22.346], [3.406, 6.77, 22.372], [-0.15, 1.768, 23.411], [-5.418, 5.505, 23.417], [-2.879, 3.733, 23.391], [2.402, 2.712, 23.535], [-2.876, 6.443, 23.511], [-0.226, 4.516, 23.513]]}, "structure_relaxed_in_r2scan": {"lattice_angstrom": [[7.841, 5.545, 0.0], [-7.841, 5.545, 0.0], [-3.737, 0.834, 42.815]], "species": ["Mo", "Mo", "Mo", "S", "S", "S", "S", "S", "S", "S", "S", "S", "S", "S", "S", "S", "S", "S", "Si", "Si", "Ge", "Si", "Ge", "Ge", "Ge", "S", "Ge", "Ge", "Si", "Si", "Ge", "Ge", "Si", "Si", "Si", "Ge", "Si", "Ge", "Si", "Si", "Ge", "Ge", "Ge", "Si", "Si", "Ge", "Si", "Ge", "Si", "Ge", "Si", "Si", "Si", "Si", "Ge", "Ge", "Ge", "Ge", "Si", "Si", "Si", "Si", "Ge", "Ge", "Ge", "Ge", "Si", "Si", "Si", "Si", "Ge", "Ge", "Ge", "Ge", "Si", "Si", "Si", "Si", "Ge", "Ge", "Ge", "Ge", "Si", "Si", "Si", "Si", "Ge", "Ge", "Ge", "Ge", "Si", "Si", "Si", "Si", "Ge", "Ge", "Ge", "Ge", "Si", "Si", "Si", "Si", "Ge", "Ge", "Ge", "Ge", "Ge", "Ge", "Si", "Ge", "Ge", "Si", "Si", "Si", "Si", "Ge", "Si", "Ge", "Si", "Si", "Ge", "Ge", "Si", "S", "Si", "Ge", "Si", "Ge", "Si", "S", "S", "S", "S", "S", "S", "S", "S", "S", "S", "S", "S", "S", "S", "Mo", "Mo", "Mo", "Mo", "Mo", "Mo", "Mo", "Mo", "Mo", "Mo", "Mo", "Mo", "S", "S", "S", "S", "S", "S", "S", "S", "S", "S", "S", "S", "S", "S", "S", "S", "S", "S", "Mo", "Mo", "Mo", "Mo", "Mo", "Mo", "Mo", "Mo", "Mo"], "cartesian_positions_angstrom": [[5.247, 6.054, -18.401], [2.553, 8.003, -18.401], [-0.092, 9.908, -18.27], [-5.595, 4.783, -18.186], [-2.969, 2.855, -18.179], [-0.347, 1.134, -18.205], [2.499, 2.318, -17.757], [-2.682, 6.011, -17.701], [-0.074, 4.231, -17.706], [0.272, 7.462, -17.663], [-2.432, 9.281, -17.65], [2.882, 5.641, -17.73], [-0.031, 9.953, -15.63], [2.701, 8.275, -15.209], [-4.37, 6.091, -15.135], [4.86, 5.617, -14.975], [-1.967, 3.618, -14.985], [2.022, 3.666, -14.896], [-3.92, 4.228, -14.248], [0.109, 0.216, -14.056], [-1.813, 1.626, -13.787], [3.242, 5.044, -13.734], [2.011, 1.655, -13.782], [-0.262, 5.647, -13.873], [1.854, 6.962, -13.557], [-2.007, 7.121, -13.4], [0.049, 9.904, -11.924], [-3.94, 4.069, -11.811], [-1.829, 8.395, -11.746], [1.897, 8.358, -11.66], [3.943, 4.088, -11.669], [-0.004, 4.164, -11.802], [-1.973, 2.727, -11.648], [1.981, 2.744, -11.621], [-3.884, 5.588, -9.903], [-1.909, 6.975, -9.802], [0.006, 11.09, -9.823], [1.91, 6.902, -9.764], [3.908, 5.56, -9.788], [-0.018, 5.494, -9.794], [5.889, 6.896, -9.726], [-5.881, 6.892, -9.728], [-3.905, 4.174, -7.912], [1.969, 8.321, -7.84], [-1.959, 8.316, -7.825], [0.002, 9.691, -7.861], [-1.96, 2.774, -7.813], [3.918, 4.16, -7.834], [1.967, 2.77, -7.807], [0.001, 4.144, -7.819], [-3.919, 5.535, -5.907], [0.001, -0.0, -5.895], [0.004, 5.55, -5.878], [3.92, 5.545, -5.876], [1.967, 6.937, -5.878], [-1.964, 6.927, -5.875], [5.878, 6.926, -5.868], [-5.876, 6.923, -5.866], [-1.96, 8.317, -3.921], [1.96, 2.772, -3.921], [1.96, 8.317, -3.921], [-1.96, 2.772, -3.921], [-3.921, 4.158, -3.921], [0.0, 9.703, -3.921], [0.0, 4.158, -3.921], [3.921, 4.158, -3.921], [0.0, 0.0, -1.96], [3.921, 5.545, -1.96], [-3.921, 5.545, -1.96], [0.0, 5.545, -1.96], [-1.96, 6.931, -1.96], [-5.881, 6.931, -1.96], [1.96, 6.931, -1.96], [5.881, 6.931, -1.96], [1.96, 2.772, 0.0], [-1.96, 2.772, 0.0], [-1.96, 8.317, 0.0], [1.96, 8.317, 0.0], [0.0, 9.703, 0.0], [3.921, 4.158, 0.0], [-3.921, 4.158, 0.0], [0.0, 4.158, 0.0], [3.921, 5.545, 1.96], [0.0, 5.545, 1.96], [-7.841, 5.545, 1.96], [-3.921, 5.545, 1.96], [-5.881, 6.931, 1.96], [5.881, 6.931, 1.96], [-1.96, 6.931, 1.96], [1.96, 6.931, 1.96], [-1.96, 2.772, 3.921], [1.96, 8.317, 3.921], [1.96, 2.772, 3.921], [-1.96, 8.317, 3.921], [3.921, 4.158, 3.921], [0.0, 4.158, 3.921], [0.0, 9.703, 3.921], [-3.921, 4.158, 3.921], [0.002, 5.545, 5.874], [-3.915, 5.564, 5.858], [3.932, 5.539, 5.875], [-0.021, -0.01, 5.892], [5.887, 6.952, 5.894], [1.958, 6.905, 5.851], [-5.891, 6.915, 5.881], [-1.957, 6.943, 5.902], [3.906, 4.137, 7.826], [-3.953, 4.171, 7.781], [1.958, 8.312, 7.766], [-0.009, 9.66, 7.844], [0.069, 4.202, 7.856], [-1.937, 2.858, 7.827], [1.958, 2.73, 7.856], [-1.992, 8.256, 7.932], [3.866, 5.665, 9.663], [5.901, 6.932, 9.7], [-0.032, 11.06, 9.8], [2.038, 7.182, 9.857], [0.119, 5.575, 9.847], [-4.058, 5.304, 9.88], [-5.86, 6.931, 9.887], [-2.013, 6.717, 9.863], [2.946, 9.04, 11.372], [3.984, 4.55, 11.488], [2.512, 2.992, 11.745], [0.09, 4.189, 11.854], [-1.598, 2.312, 11.884], [-0.493, 9.878, 11.91], [-1.871, 7.569, 12.093], [-3.439, 2.874, 12.834], [1.556, 9.619, 12.879], [-3.907, 7.402, 13.016], [-0.72, 6.049, 13.158], [6.935, 6.264, 13.163], [1.987, 2.163, 16.086], [-3.274, 5.816, 16.129], [-0.655, 3.984, 16.117], [2.35, 5.464, 16.104], [4.97, 3.619, 16.138], [-0.249, 7.341, 16.173], [5.268, 6.788, 16.653], [2.642, 8.656, 16.661], [-0.005, 10.438, 16.696], [-5.582, 5.442, 16.957], [-0.254, 1.664, 16.937], [-2.905, 3.555, 16.992], [1.381, 4.051, 17.719], [-3.898, 7.765, 17.725], [-1.248, 5.894, 17.725], [3.938, 4.966, 17.8], [-1.311, 8.637, 17.848], [1.37, 6.78, 17.816], [5.667, 7.305, 18.993], [0.374, 11.017, 19.026], [3.004, 9.188, 19.004], [0.126, 2.286, 19.104], [-5.15, 5.984, 19.13], [-2.514, 4.107, 19.165], [2.968, 3.567, 19.388], [-2.302, 7.206, 19.384], [0.353, 5.384, 19.374], [5.869, 4.919, 19.591], [0.666, 8.613, 19.6], [3.292, 6.78, 19.567], [5.708, 7.416, 21.678], [0.439, 11.077, 21.726], [3.073, 9.251, 21.7], [0.812, 3.233, 21.847], [-4.449, 6.962, 21.854], [-1.79, 5.166, 21.859], [3.614, 4.504, 22.31], [-1.59, 8.269, 22.216], [1.076, 6.352, 22.221], [5.868, 5.057, 22.371], [0.735, 8.677, 22.356], [3.398, 6.83, 22.342], [-0.16, 1.825, 23.42], [-5.416, 5.531, 23.42], [-2.829, 3.76, 23.393], [2.389, 2.734, 23.538], [-2.865, 6.477, 23.51], [-0.202, 4.543, 23.506]]}}, {"contact_face": "(100)", "contact_strains_percent": [4.3, -0.3], "area_angstrom2": 87.0, "formula": "Ge51Mo29S49Si51", "electron_barrier_eV": 0.58, "hole_barrier_eV": 0.46, "interface_energy_J_per_m2": 0.85, "rough_electron_barriers_at_the_semiconductors_upper_and_lower_faces_from_the_field_in_its_middle_eV": [0.83, 0.33], "k_mesh": [4, 4, 1], "largest_force_eV_per_angstrom": 0.119, "relaxation_settled": true, "thickest_mixed_layer_angstrom": 2.1, "contact_atoms": 78, "contact_atoms_over_3.6_angstrom_from_the_semiconductors": 52, "structure_from_the_learned_potential": {"lattice_angstrom": [[7.841, 5.545, 0.0], [-7.841, 5.545, 0.0], [2.13, 0.501, 41.377]], "species": ["S", "S", "S", "Mo", "Mo", "Mo", "S", "S", "S", "S", "S", "S", "Mo", "Mo", "Mo", "S", "S", "Si", "Si", "Ge", "Ge", "Si", "Ge", "S", "Ge", "Si", "Ge", "Ge", "Ge", "Si", "Si", "Si", "Ge", "Ge", "Si", "Si", "Si", "Ge", "Ge", "Ge", "Si", "Si", "Si", "Si", "Si", "Ge", "Ge", "Ge", "Ge", "Si", "Si", "Si", "Si", "Ge", "Ge", "Ge", "Ge", "Si", "Si", "Si", "Si", "Ge", "Ge", "Ge", "Ge", "Si", "Si", "Si", "Si", "Ge", "Ge", "Ge", "Ge", "Si", "Si", "Si", "Si", "Ge", "Ge", "Ge", "Ge", "Si", "Si", "Si", "Si", "Ge", "Ge", "Ge", "Ge", "Si", "Si", "Si", "Si", "Ge", "Ge", "Ge", "Ge", "Ge", "Si", "Ge", "Ge", "Si", "Si", "Ge", "Si", "Si", "Ge", "Ge", "Ge", "Si", "Si", "Si", "Ge", "Ge", "Si", "S", "S", "Ge", "Ge", "Si", "Si", "S", "S", "Si", "Mo", "Mo", "S", "S", "S", "S", "S", "S", "Mo", "Mo", "Mo", "S", "S", "S", "Mo", "Mo", "Mo", "S", "S", "S", "S", "S", "S", "Mo", "Mo", "Mo", "S", "S", "S", "Mo", "Mo", "Mo", "S", "S", "S", "S", "S", "S", "Mo", "Mo", "Mo", "S", "S", "S", "Mo", "Mo", "Mo", "S", "S", "S", "S", "S", "S", "Mo", "Mo", "Mo"], "cartesian_positions_angstrom": [[-6.108, 4.682, -16.004], [-0.838, 0.947, -15.97], [-3.371, 2.905, -15.996], [0.538, 5.714, -15.92], [-2.135, 7.59, -15.881], [3.252, 3.849, -15.857], [2.695, 5.978, -14.892], [0.023, 7.777, -14.858], [5.316, 4.099, -14.742], [-0.585, 3.974, -14.706], [-3.315, 5.885, -14.69], [1.992, 2.245, -14.659], [-1.148, 6.049, -13.774], [1.519, 4.37, -13.701], [-3.718, 7.965, -13.59], [-6.364, 5.345, -12.891], [-2.384, 1.984, -12.021], [-1.678, 7.944, -12.02], [0.645, 6.12, -12.058], [3.344, 4.152, -11.858], [-1.917, 4.213, -11.782], [-4.866, 6.453, -11.711], [0.164, 9.582, -11.617], [1.874, 7.886, -11.513], [0.493, 3.583, -11.327], [-3.444, 5.261, -10.215], [1.549, 1.742, -9.99], [5.777, 6.741, -9.915], [-1.842, 6.992, -9.805], [3.854, 5.348, -9.837], [-0.025, 11.05, -9.728], [0.096, 5.554, -9.719], [2.052, 6.852, -9.449], [-3.856, 4.242, -7.996], [-1.993, 2.728, -7.965], [1.94, 2.73, -7.848], [-1.948, 8.294, -7.822], [-0.017, 9.718, -7.758], [3.91, 4.081, -7.817], [-0.015, 4.11, -7.798], [2.022, 8.448, -7.736], [-3.896, 5.531, -5.934], [-0.016, 0.028, -5.841], [-0.006, 5.545, -5.879], [3.924, 5.535, -5.893], [1.976, 6.933, -5.866], [-1.955, 6.924, -5.867], [5.864, 6.954, -5.921], [-5.868, 6.905, -5.884], [-1.96, 8.317, -3.921], [1.96, 2.772, -3.921], [1.96, 8.317, -3.921], [-1.96, 2.772, -3.921], [-3.921, 4.158, -3.921], [0.0, 9.703, -3.921], [0.0, 4.158, -3.921], [3.921, 4.158, -3.921], [0.0, 0.0, -1.96], [3.921, 5.545, -1.96], [-3.921, 5.545, -1.96], [0.0, 5.545, -1.96], [-1.96, 6.931, -1.96], [-5.881, 6.931, -1.96], [1.96, 6.931, -1.96], [5.881, 6.931, -1.96], [1.96, 2.772, 0.0], [-1.96, 2.772, 0.0], [-1.96, 8.317, 0.0], [1.96, 8.317, 0.0], [0.0, 9.703, 0.0], [3.921, 4.158, 0.0], [-3.921, 4.158, 0.0], [0.0, 4.158, 0.0], [3.921, 5.545, 1.96], [0.0, 5.545, 1.96], [-7.841, 5.545, 1.96], [-3.921, 5.545, 1.96], [-5.881, 6.931, 1.96], [5.881, 6.931, 1.96], [-1.96, 6.931, 1.96], [1.96, 6.931, 1.96], [-1.96, 2.772, 3.921], [1.96, 8.317, 3.921], [1.96, 2.772, 3.921], [-1.96, 8.317, 3.921], [3.921, 4.158, 3.921], [0.0, 4.158, 3.921], [0.0, 9.703, 3.921], [-3.921, 4.158, 3.921], [0.008, 5.57, 5.841], [-3.935, 5.52, 5.915], [3.911, 5.541, 5.9], [0.002, -0.012, 5.905], [5.877, 6.933, 5.9], [1.972, 6.953, 5.917], [-5.881, 6.925, 5.88], [-1.975, 6.91, 5.842], [-0.002, 4.179, 7.768], [-1.969, 8.321, 7.757], [3.909, 4.137, 7.858], [0.005, 9.676, 7.874], [1.928, 2.768, 7.836], [-1.956, 2.793, 7.867], [-3.941, 4.167, 7.93], [1.98, 8.285, 7.951], [0.009, 5.62, 9.664], [-2.0, 6.952, 9.671], [5.929, 6.925, 9.797], [1.826, 1.368, 9.795], [4.02, 5.503, 9.844], [-0.042, 10.948, 9.917], [-3.964, 5.6, 9.906], [2.028, 6.907, 9.95], [0.022, 4.26, 11.603], [-2.108, 8.259, 11.649], [1.666, 2.665, 11.638], [4.379, 4.449, 11.689], [-2.011, 2.682, 11.924], [-0.042, 9.554, 11.966], [-4.061, 5.025, 12.205], [1.915, 7.663, 12.29], [-2.895, 6.765, 13.018], [0.73, 5.928, 13.058], [-0.992, 1.335, 13.775], [1.667, 9.941, 13.846], [-3.792, 2.904, 13.864], [1.066, 1.079, 14.635], [5.922, 5.24, 14.839], [-1.554, 3.187, 14.854], [3.023, 6.676, 15.031], [-4.203, 4.872, 15.05], [0.369, 8.442, 15.09], [5.0, 7.156, 16.143], [0.175, 10.51, 16.135], [2.476, 8.697, 16.185], [-3.914, 8.026, 16.115], [1.245, 4.167, 16.144], [-1.33, 6.124, 16.181], [-0.905, 4.018, 17.158], [-3.475, 5.958, 17.174], [1.81, 2.038, 17.078], [-3.358, 3.27, 17.814], [-5.923, 5.088, 17.788], [-0.742, 1.343, 17.611], [4.066, 5.465, 17.971], [1.454, 7.251, 18.061], [-1.121, 9.133, 17.993], [1.625, 4.586, 18.379], [-0.995, 6.497, 18.434], [-3.73, 8.462, 18.393], [-0.509, 4.421, 19.416], [-3.132, 6.384, 19.423], [2.016, 2.495, 19.351], [3.448, 7.322, 19.718], [0.798, 9.17, 19.729], [6.103, 5.443, 19.674], [-2.25, 1.979, 20.739], [-4.913, 3.842, 20.774], [-7.503, 5.687, 20.78], [2.254, 5.565, 20.774], [-0.366, 7.454, 20.849], [4.823, 3.777, 20.749], [4.36, 5.833, 21.843], [1.805, 7.617, 21.86], [-0.939, 9.558, 21.856], [0.539, 3.142, 22.128], [-2.154, 4.956, 22.131], [-4.691, 6.913, 22.14], [-1.561, 2.897, 23.149], [-4.323, 4.817, 23.118], [1.033, 1.032, 23.124], [3.733, 7.708, 23.544], [1.091, 9.541, 23.543], [6.354, 5.863, 23.548], [3.334, 4.352, 23.824], [0.692, 6.179, 23.833], [-1.918, 8.054, 23.834], [0.934, 3.527, 24.374], [-1.877, 5.463, 24.367], [-4.436, 7.315, 24.415]]}, "structure_relaxed_in_r2scan": {"lattice_angstrom": [[7.841, 5.545, 0.0], [-7.841, 5.545, 0.0], [2.016, 0.242, 41.396]], "species": ["S", "S", "S", "Mo", "Mo", "Mo", "S", "S", "S", "S", "S", "S", "Mo", "Mo", "Mo", "S", "S", "Si", "Si", "Ge", "Ge", "Si", "Ge", "S", "Ge", "Si", "Ge", "Ge", "Ge", "Si", "Si", "Si", "Ge", "Ge", "Si", "Si", "Si", "Ge", "Ge", "Ge", "Si", "Si", "Si", "Si", "Si", "Ge", "Ge", "Ge", "Ge", "Si", "Si", "Si", "Si", "Ge", "Ge", "Ge", "Ge", "Si", "Si", "Si", "Si", "Ge", "Ge", "Ge", "Ge", "Si", "Si", "Si", "Si", "Ge", "Ge", "Ge", "Ge", "Si", "Si", "Si", "Si", "Ge", "Ge", "Ge", "Ge", "Si", "Si", "Si", "Si", "Ge", "Ge", "Ge", "Ge", "Si", "Si", "Si", "Si", "Ge", "Ge", "Ge", "Ge", "Ge", "Si", "Ge", "Ge", "Si", "Si", "Ge", "Si", "Si", "Ge", "Ge", "Ge", "Si", "Si", "Si", "Ge", "Ge", "Si", "S", "S", "Ge", "Ge", "Si", "Si", "S", "S", "Si", "Mo", "Mo", "S", "S", "S", "S", "S", "S", "Mo", "Mo", "Mo", "S", "S", "S", "Mo", "Mo", "Mo", "S", "S", "S", "S", "S", "S", "Mo", "Mo", "Mo", "S", "S", "S", "Mo", "Mo", "Mo", "S", "S", "S", "S", "S", "S", "Mo", "Mo", "Mo", "S", "S", "S", "Mo", "Mo", "Mo", "S", "S", "S", "S", "S", "S", "Mo", "Mo", "Mo"], "cartesian_positions_angstrom": [[-6.072, 4.663, -15.979], [-0.774, 1.024, -15.954], [-3.35, 2.966, -15.969], [0.552, 5.761, -15.87], [-2.083, 7.606, -15.849], [3.275, 3.83, -15.861], [2.724, 5.96, -14.899], [0.048, 7.795, -14.769], [5.33, 4.124, -14.746], [-0.58, 4.0, -14.732], [-3.306, 5.908, -14.686], [2.012, 2.225, -14.66], [-1.155, 6.043, -13.741], [1.526, 4.344, -13.697], [-3.713, 7.979, -13.588], [-6.398, 5.319, -12.88], [-2.316, 1.95, -12.009], [-1.685, 7.94, -11.998], [0.717, 6.096, -12.048], [3.469, 4.327, -11.948], [-1.992, 4.231, -11.785], [-4.902, 6.445, -11.707], [0.142, 9.584, -11.58], [1.876, 7.911, -11.482], [0.387, 3.529, -11.388], [-3.494, 5.257, -10.196], [1.514, 1.772, -9.996], [5.763, 6.75, -9.874], [-1.87, 6.984, -9.793], [3.83, 5.382, -9.798], [-0.043, 11.061, -9.701], [0.053, 5.545, -9.725], [1.995, 6.846, -9.413], [-3.867, 4.244, -7.976], [-1.995, 2.739, -7.946], [1.933, 2.731, -7.842], [-1.947, 8.295, -7.813], [-0.012, 9.713, -7.75], [3.904, 4.071, -7.809], [-0.014, 4.114, -7.803], [2.019, 8.444, -7.71], [-3.9, 5.539, -5.922], [-0.018, 0.023, -5.837], [-0.011, 5.544, -5.875], [3.921, 5.531, -5.89], [1.971, 6.926, -5.854], [-1.958, 6.927, -5.86], [5.861, 6.946, -5.917], [-5.877, 6.905, -5.881], [-1.96, 8.317, -3.921], [1.96, 2.772, -3.921], [1.96, 8.317, -3.921], [-1.96, 2.772, -3.921], [-3.921, 4.158, -3.921], [0.0, 9.703, -3.921], [0.0, 4.158, -3.921], [3.921, 4.158, -3.921], [0.0, 0.0, -1.96], [3.921, 5.545, -1.96], [-3.921, 5.545, -1.96], [0.0, 5.545, -1.96], [-1.96, 6.931, -1.96], [-5.881, 6.931, -1.96], [1.96, 6.931, -1.96], [5.881, 6.931, -1.96], [1.96, 2.772, 0.0], [-1.96, 2.772, 0.0], [-1.96, 8.317, 0.0], [1.96, 8.317, 0.0], [0.0, 9.703, 0.0], [3.921, 4.158, 0.0], [-3.921, 4.158, 0.0], [0.0, 4.158, 0.0], [3.921, 5.545, 1.96], [0.0, 5.545, 1.96], [-7.841, 5.545, 1.96], [-3.921, 5.545, 1.96], [-5.881, 6.931, 1.96], [5.881, 6.931, 1.96], [-1.96, 6.931, 1.96], [1.96, 6.931, 1.96], [-1.96, 2.772, 3.921], [1.96, 8.317, 3.921], [1.96, 2.772, 3.921], [-1.96, 8.317, 3.921], [3.921, 4.158, 3.921], [0.0, 4.158, 3.921], [0.0, 9.703, 3.921], [-3.921, 4.158, 3.921], [0.009, 5.569, 5.836], [-3.93, 5.525, 5.906], [3.911, 5.543, 5.894], [0.007, -0.012, 5.9], [5.877, 6.928, 5.887], [1.969, 6.951, 5.911], [-5.879, 6.923, 5.878], [-1.972, 6.91, 5.837], [0.001, 4.175, 7.752], [-1.964, 8.32, 7.747], [3.914, 4.136, 7.846], [0.003, 9.675, 7.863], [1.933, 2.77, 7.832], [-1.952, 2.801, 7.832], [-3.939, 4.167, 7.911], [1.979, 8.288, 7.934], [0.007, 5.597, 9.65], [-1.984, 6.947, 9.66], [5.911, 6.96, 9.776], [1.833, 1.36, 9.78], [4.023, 5.503, 9.818], [-0.058, 10.968, 9.891], [-3.951, 5.594, 9.876], [2.017, 6.894, 9.933], [0.011, 4.209, 11.565], [-2.102, 8.269, 11.624], [1.635, 2.604, 11.667], [4.394, 4.471, 11.685], [-2.073, 2.746, 11.888], [-0.028, 9.599, 11.962], [-4.003, 4.98, 12.164], [1.957, 7.587, 12.294], [-2.942, 6.801, 13.0], [0.709, 5.859, 13.025], [-0.865, 1.216, 13.726], [1.729, 9.844, 13.804], [-3.772, 2.8, 13.834], [1.148, 0.94, 14.662], [5.948, 5.168, 14.854], [-1.57, 3.011, 14.886], [3.012, 6.579, 14.993], [-4.174, 4.744, 15.071], [0.407, 8.357, 15.033], [4.939, 7.014, 16.132], [0.178, 10.366, 16.136], [2.492, 8.624, 16.219], [-3.904, 7.912, 16.112], [1.26, 4.008, 16.11], [-1.312, 5.999, 16.116], [-0.87, 3.945, 17.165], [-3.425, 5.839, 17.159], [1.833, 1.898, 17.102], [-3.357, 3.125, 17.81], [-5.964, 4.943, 17.795], [-0.759, 1.223, 17.633], [4.034, 5.322, 17.968], [1.454, 7.132, 18.078], [-1.118, 8.994, 18.001], [1.663, 4.442, 18.379], [-1.021, 6.377, 18.4], [-3.719, 8.344, 18.408], [-0.482, 4.326, 19.428], [-3.142, 6.252, 19.429], [2.031, 2.357, 19.369], [3.442, 7.099, 19.736], [0.765, 8.969, 19.743], [6.007, 5.289, 19.672], [-2.301, 1.785, 20.797], [-4.944, 3.619, 20.782], [-7.585, 5.49, 20.786], [2.24, 5.399, 20.834], [-0.425, 7.266, 20.844], [4.795, 3.602, 20.786], [4.356, 5.629, 21.922], [1.704, 7.468, 21.894], [-0.96, 9.351, 21.896], [0.46, 2.934, 22.111], [-2.178, 4.765, 22.126], [-4.819, 6.596, 22.151], [-1.636, 2.696, 23.159], [-4.294, 4.505, 23.143], [0.87, 0.87, 23.163], [3.631, 7.477, 23.579], [1.013, 9.287, 23.561], [6.285, 5.602, 23.594], [3.216, 4.099, 23.875], [0.645, 5.963, 23.874], [-2.012, 7.784, 23.882], [0.803, 3.323, 24.36], [-1.981, 5.274, 24.386], [-4.451, 7.013, 24.415]]}}, {"contact_face": "(101)", "contact_strains_percent": [-0.3, -3.1], "area_angstrom2": 108.7, "formula": "Ge66Mo36S61Si65", "electron_barrier_eV": 0.81, "hole_barrier_eV": 0.23, "interface_energy_J_per_m2": 0.96, "rough_electron_barriers_at_the_semiconductors_upper_and_lower_faces_from_the_field_in_its_middle_eV": [0.91, 0.7], "k_mesh": [4, 2, 1], "largest_force_eV_per_angstrom": 0.106, "relaxation_settled": true, "thickest_mixed_layer_angstrom": 0.0, "contact_atoms": 97, "contact_atoms_over_3.6_angstrom_from_the_semiconductors": 68, "structure_from_the_learned_potential": {"lattice_angstrom": [[-7.841, 5.545, 0.0], [-3.921, -11.089, 0.0], [-3.449, 3.309, 40.79]], "species": ["Mo", "Mo", "Mo", "S", "S", "S", "Mo", "Mo", "S", "Mo", "S", "S", "S", "S", "S", "S", "S", "S", "Ge", "Si", "Ge", "Si", "Ge", "Ge", "Si", "Ge", "Si", "Si", "Ge", "Ge", "Si", "Ge", "Si", "Ge", "Ge", "Si", "Si", "Ge", "Si", "Si", "Si", "Ge", "Si", "Si", "Ge", "Ge", "Si", "Ge", "Ge", "Si", "Si", "Si", "Si", "Si", "Ge", "Ge", "Ge", "Ge", "Ge", "Si", "Si", "Si", "Si", "Si", "Ge", "Ge", "Ge", "Ge", "Ge", "Si", "Si", "Si", "Si", "Si", "Ge", "Ge", "Ge", "Ge", "Ge", "Si", "Si", "Si", "Si", "Si", "Ge", "Ge", "Ge", "Ge", "Ge", "Si", "Si", "Si", "Si", "Si", "Ge", "Ge", "Ge", "Ge", "Ge", "Si", "Si", "Si", "Si", "Si", "Ge", "Ge", "Ge", "Ge", "Ge", "Si", "Si", "Si", "Si", "Si", "Ge", "Ge", "Ge", "Ge", "Ge", "Si", "Ge", "Ge", "Ge", "Si", "Ge", "Si", "Si", "Ge", "Si", "Ge", "Si", "Si", "Si", "Ge", "Ge", "Ge", "Si", "Ge", "Si", "Si", "Si", "Ge", "Si", "Ge", "Ge", "Ge", "Ge", "Si", "Si", "S", "S", "S", "S", "S", "S", "S", "S", "S", "S", "Mo", "Mo", "Mo", "S", "S", "S", "Mo", "Mo", "Mo", "Mo", "Mo", "Mo", "S", "S", "S", "Mo", "Mo", "Mo", "S", "S", "S", "S", "S", "S", "S", "S", "S", "S", "S", "S", "Mo", "Mo", "Mo", "S", "S", "S", "Mo", "Mo", "Mo", "Mo", "Mo", "Mo", "S", "S", "S", "Mo", "Mo", "Mo", "S", "S", "S", "S", "S", "S", "S", "S", "S", "S", "S", "S", "Mo", "Mo", "Mo", "S", "S", "S", "Mo", "Mo", "Mo"], "cartesian_positions_angstrom": [[-3.536, -8.431, -15.096], [-6.067, -6.621, -15.067], [-8.537, -4.852, -15.031], [-3.514, 2.571, -15.09], [-0.865, 0.706, -15.112], [-9.986, -6.679, -14.977], [-4.712, -2.365, -14.916], [-2.257, -3.953, -14.753], [-2.504, -1.598, -14.732], [-7.74, -0.364, -14.604], [-7.762, 1.982, -14.555], [-5.334, -0.067, -14.585], [-10.052, -0.827, -14.15], [-7.033, -2.75, -14.126], [-4.554, -4.553, -14.182], [-10.097, -4.05, -13.282], [-7.301, -5.676, -13.169], [-4.92, -7.767, -13.161], [-4.322, 0.953, -12.729], [-2.03, -2.859, -12.152], [-7.858, 4.104, -12.087], [-6.11, -2.554, -11.985], [-3.273, -6.635, -11.921], [-7.821, -0.952, -11.863], [-6.366, -8.791, -11.851], [-3.974, -1.392, -11.741], [-5.932, 2.611, -11.755], [-9.494, -2.774, -11.634], [-7.959, -7.059, -11.501], [-5.932, -4.098, -10.039], [-7.766, 5.378, -9.96], [-1.963, -3.978, -9.931], [-3.908, -5.391, -9.921], [-1.894, 1.204, -9.802], [-9.794, -4.205, -9.747], [-7.882, 0.133, -9.751], [-3.949, -0.093, -9.705], [-5.855, 1.401, -9.682], [-7.82, -5.542, -9.699], [-5.903, -2.796, -7.949], [-5.842, -8.352, -7.908], [-3.928, -6.885, -7.956], [-1.95, -2.748, -7.868], [-9.825, -2.761, -7.848], [-7.821, 4.18, -7.863], [-7.858, -1.38, -7.875], [-5.864, 2.802, -7.77], [-7.793, -6.951, -7.779], [-3.936, -1.431, -7.761], [-3.916, 0.012, -5.859], [-7.827, -5.531, -5.859], [0.005, 0.001, -5.888], [-3.929, -5.548, -5.925], [-7.845, -0.016, -5.89], [-5.881, -4.139, -5.923], [-5.885, 1.375, -5.855], [-1.956, -4.16, -5.907], [-1.94, 1.397, -5.898], [-9.804, -4.149, -5.881], [-5.881, -8.317, -3.921], [-5.881, -2.772, -3.921], [-9.802, -2.772, -3.921], [-1.96, -2.772, -3.921], [-5.881, 2.772, -3.921], [-3.921, -1.386, -3.921], [-7.841, -6.931, -3.921], [-7.841, 4.158, -3.921], [-3.921, -6.931, -3.921], [-7.841, -1.386, -3.921], [-3.921, -5.545, -1.96], [-3.921, 0.0, -1.96], [-7.841, 0.0, -1.96], [-11.762, -5.545, -1.96], [-7.841, -5.545, -1.96], [-1.96, 1.386, -1.96], [-5.881, -4.158, -1.96], [-9.802, -4.158, -1.96], [-1.96, -4.158, -1.96], [-5.881, 1.386, -1.96], [-1.96, -2.772, 0.0], [-5.881, -8.317, 0.0], [-5.881, 2.772, 0.0], [-9.802, -2.772, 0.0], [-5.881, -2.772, 0.0], [-3.921, -6.931, 0.0], [-3.921, -1.386, 0.0], [-7.841, -1.386, 0.0], [-7.841, 4.158, 0.0], [-7.841, -6.931, 0.0], [-11.762, -5.545, 1.96], [-3.921, -5.545, 1.96], [-7.841, -5.545, 1.96], [-7.841, 0.0, 1.96], [-3.921, 0.0, 1.96], [-1.96, -4.158, 1.96], [-1.96, 1.386, 1.96], [-5.881, 1.386, 1.96], [-9.802, -4.158, 1.96], [-5.881, -4.158, 1.96], [-9.802, -2.772, 3.921], [-1.96, -2.772, 3.921], [-5.881, -2.772, 3.921], [-5.881, 2.772, 3.921], [-5.881, -8.317, 3.921], [-7.841, 4.158, 3.921], [-3.921, -6.931, 3.921], [-7.841, -6.931, 3.921], [-7.841, -1.386, 3.921], [-3.921, -1.386, 3.921], [-7.851, -0.009, 5.863], [-0.021, 0.019, 5.89], [-3.917, -0.004, 5.888], [-7.839, -5.549, 5.93], [-3.914, -5.563, 5.884], [-9.808, -4.159, 5.929], [-1.962, -4.169, 5.867], [-5.875, -4.171, 5.877], [-5.875, 1.379, 5.838], [-1.976, 1.423, 5.927], [-5.852, 2.85, 7.718], [-7.885, -1.471, 7.768], [-3.906, -6.94, 7.858], [-3.92, -1.399, 7.849], [-1.96, -2.773, 7.816], [-7.848, 4.177, 7.849], [-5.891, -2.804, 7.847], [-5.887, -8.301, 7.944], [-7.823, -6.858, 7.973], [-9.83, -2.852, 7.977], [-5.864, 1.336, 9.493], [-7.876, 0.059, 9.568], [-3.93, -5.483, 9.762], [-3.894, -0.033, 9.834], [-1.953, -4.089, 9.824], [-5.909, -4.146, 9.843], [-1.95, 1.396, 9.918], [-0.05, -0.078, 9.903], [-9.83, -4.24, 10.044], [-7.864, -5.635, 10.133], [-1.818, -2.325, 11.456], [-6.096, 2.533, 11.482], [-7.157, -0.939, 11.589], [-5.457, -2.647, 11.679], [-4.135, -6.856, 11.688], [-3.716, -1.068, 12.045], [-8.014, -7.306, 12.018], [-7.638, 4.296, 12.042], [-5.947, -8.472, 12.057], [-10.32, -2.942, 12.11], [-6.608, 0.881, 12.771], [-8.629, -1.919, 13.135], [-3.234, -5.436, 13.266], [-6.085, -3.936, 13.284], [-3.385, -8.827, 14.141], [-8.763, -5.033, 14.247], [-6.009, -6.73, 14.593], [-1.561, -0.386, 14.556], [-4.146, 1.405, 14.573], [-6.765, 3.069, 14.729], [-5.852, -9.074, 14.725], [-8.369, -7.323, 14.853], [-10.937, -5.723, 14.819], [-5.974, -1.077, 15.069], [-3.344, -2.85, 15.058], [-8.593, 0.793, 15.235], [-4.646, -4.834, 15.131], [-9.914, -1.104, 15.131], [-7.443, -2.914, 15.093], [-5.037, -2.525, 16.658], [-2.516, -4.278, 16.728], [-7.595, -0.736, 16.746], [-6.432, -4.372, 16.722], [-3.727, -6.259, 16.8], [-9.044, -2.581, 16.782], [-1.286, 0.133, 16.798], [-6.384, 3.73, 16.91], [-3.727, 1.855, 16.85], [-8.022, -6.9, 17.083], [-5.392, -8.653, 16.966], [-10.704, -5.041, 17.001], [-3.576, -0.527, 17.537], [-0.993, -2.344, 17.598], [-6.185, 1.292, 17.628], [-3.784, -3.499, 18.747], [-9.003, 0.22, 18.737], [-6.346, -1.655, 18.738], [-3.242, -8.342, 19.309], [-8.514, -4.638, 19.299], [-5.835, -6.414, 19.274], [-6.256, -4.081, 19.372], [-3.5, -6.024, 19.394], [-8.767, -2.289, 19.336], [-1.02, 0.383, 19.492], [-6.244, 4.061, 19.557], [-3.569, 2.219, 19.528], [-2.368, -1.521, 19.664], [-7.634, 2.2, 19.686], [-4.878, 0.281, 19.653], [-2.639, 0.788, 21.161], [-7.942, 4.522, 21.156], [-5.241, 2.621, 21.143], [-3.992, -1.122, 21.334], [-1.454, -2.934, 21.325], [-6.584, 0.732, 21.244], [-2.7, -7.73, 21.472], [-8.084, -3.947, 21.474], [-5.424, -5.807, 21.452], [-5.745, -3.492, 21.546], [-3.11, -5.382, 21.574], [-8.283, -1.61, 21.505], [-5.184, -8.291, 22.102], [-10.447, -4.62, 22.072], [-7.789, -6.468, 22.11], [-1.439, -0.204, 23.274], [-6.68, 3.491, 23.192], [-3.989, 1.639, 23.234], [-8.659, 0.65, 23.694], [-6.066, -1.322, 23.829], [-3.573, -3.197, 23.952], [-3.756, -0.866, 23.994], [-1.336, -2.556, 23.944], [-6.306, 0.986, 23.868], [-10.37, -1.848, 24.056], [-7.855, -3.681, 24.04], [-5.187, -5.559, 24.169], [-3.967, -9.254, 24.133], [-9.198, -5.589, 24.105], [-6.461, -7.495, 24.172]]}, "structure_relaxed_in_r2scan": {"lattice_angstrom": [[-7.841, 5.545, 0.0], [-3.921, -11.089, 0.0], [-3.344, 3.474, 40.683]], "species": ["Mo", "Mo", "Mo", "S", "S", "S", "Mo", "Mo", "S", "Mo", "S", "S", "S", "S", "S", "S", "S", "S", "Ge", "Si", "Ge", "Si", "Ge", "Ge", "Si", "Ge", "Si", "Si", "Ge", "Ge", "Si", "Ge", "Si", "Ge", "Ge", "Si", "Si", "Ge", "Si", "Si", "Si", "Ge", "Si", "Si", "Ge", "Ge", "Si", "Ge", "Ge", "Si", "Si", "Si", "Si", "Si", "Ge", "Ge", "Ge", "Ge", "Ge", "Si", "Si", "Si", "Si", "Si", "Ge", "Ge", "Ge", "Ge", "Ge", "Si", "Si", "Si", "Si", "Si", "Ge", "Ge", "Ge", "Ge", "Ge", "Si", "Si", "Si", "Si", "Si", "Ge", "Ge", "Ge", "Ge", "Ge", "Si", "Si", "Si", "Si", "Si", "Ge", "Ge", "Ge", "Ge", "Ge", "Si", "Si", "Si", "Si", "Si", "Ge", "Ge", "Ge", "Ge", "Ge", "Si", "Si", "Si", "Si", "Si", "Ge", "Ge", "Ge", "Ge", "Ge", "Si", "Ge", "Ge", "Ge", "Si", "Ge", "Si", "Si", "Ge", "Si", "Ge", "Si", "Si", "Si", "Ge", "Ge", "Ge", "Si", "Ge", "Si", "Si", "Si", "Ge", "Si", "Ge", "Ge", "Ge", "Ge", "Si", "Si", "S", "S", "S", "S", "S", "S", "S", "S", "S", "S", "Mo", "Mo", "Mo", "S", "S", "S", "Mo", "Mo", "Mo", "Mo", "Mo", "Mo", "S", "S", "S", "Mo", "Mo", "Mo", "S", "S", "S", "S", "S", "S", "S", "S", "S", "S", "S", "S", "Mo", "Mo", "Mo", "S", "S", "S", "Mo", "Mo", "Mo", "Mo", "Mo", "Mo", "S", "S", "S", "Mo", "Mo", "Mo", "S", "S", "S", "S", "S", "S", "S", "S", "S", "S", "S", "S", "Mo", "Mo", "Mo", "S", "S", "S", "Mo", "Mo", "Mo"], "cartesian_positions_angstrom": [[-3.452, -8.518, -15.117], [-6.117, -6.606, -15.096], [-8.565, -4.813, -15.032], [-3.51, 2.553, -15.12], [-0.839, 0.675, -15.084], [-9.956, -6.673, -14.968], [-4.701, -2.382, -14.861], [-2.278, -3.953, -14.724], [-2.506, -1.617, -14.688], [-7.749, -0.369, -14.552], [-7.772, 1.972, -14.507], [-5.339, -0.086, -14.539], [-10.056, -0.878, -14.149], [-7.04, -2.747, -14.118], [-4.578, -4.598, -14.183], [-10.078, -4.061, -13.223], [-7.292, -5.675, -13.176], [-4.938, -7.816, -13.177], [-4.32, 0.972, -12.678], [-2.025, -2.883, -12.087], [-7.869, 4.1, -12.083], [-6.105, -2.54, -11.911], [-3.348, -6.693, -11.909], [-7.83, -0.96, -11.837], [-6.379, -8.764, -11.809], [-3.948, -1.384, -11.737], [-5.922, 2.634, -11.734], [-9.503, -2.749, -11.604], [-7.959, -7.034, -11.477], [-5.924, -4.101, -10.004], [-7.778, 5.366, -9.945], [-1.98, -3.988, -9.892], [-3.912, -5.416, -9.902], [-1.904, 1.204, -9.781], [-9.812, -4.202, -9.731], [-7.894, 0.136, -9.738], [-3.968, -0.103, -9.677], [-5.859, 1.394, -9.673], [-7.827, -5.519, -9.679], [-5.905, -2.782, -7.921], [-5.854, -8.357, -7.887], [-3.936, -6.907, -7.94], [-1.957, -2.752, -7.841], [-9.822, -2.758, -7.832], [-7.829, 4.174, -7.85], [-7.863, -1.372, -7.868], [-5.87, 2.798, -7.768], [-7.805, -6.954, -7.776], [-3.937, -1.431, -7.737], [-3.922, 0.016, -5.848], [-7.83, -5.535, -5.856], [0.006, 0.0, -5.884], [-3.932, -5.545, -5.922], [-7.844, -0.013, -5.883], [-5.888, -4.145, -5.916], [-5.888, 1.378, -5.852], [-1.958, -4.165, -5.896], [-1.946, 1.39, -5.888], [-9.806, -4.152, -5.874], [-5.881, -8.317, -3.921], [-5.881, -2.772, -3.921], [-9.802, -2.772, -3.921], [-1.96, -2.772, -3.921], [-5.881, 2.772, -3.921], [-3.921, -1.386, -3.921], [-7.841, -6.931, -3.921], [-7.841, 4.158, -3.921], [-3.921, -6.931, -3.921], [-7.841, -1.386, -3.921], [-3.921, -5.545, -1.96], [-3.921, 0.0, -1.96], [-7.841, 0.0, -1.96], [-11.762, -5.545, -1.96], [-7.841, -5.545, -1.96], [-1.96, 1.386, -1.96], [-5.881, -4.158, -1.96], [-9.802, -4.158, -1.96], [-1.96, -4.158, -1.96], [-5.881, 1.386, -1.96], [-1.96, -2.772, 0.0], [-5.881, -8.317, 0.0], [-5.881, 2.772, 0.0], [-9.802, -2.772, 0.0], [-5.881, -2.772, 0.0], [-3.921, -6.931, 0.0], [-3.921, -1.386, 0.0], [-7.841, -1.386, 0.0], [-7.841, 4.158, 0.0], [-7.841, -6.931, 0.0], [-11.762, -5.545, 1.96], [-3.921, -5.545, 1.96], [-7.841, -5.545, 1.96], [-7.841, 0.0, 1.96], [-3.921, 0.0, 1.96], [-1.96, -4.158, 1.96], [-1.96, 1.386, 1.96], [-5.881, 1.386, 1.96], [-9.802, -4.158, 1.96], [-5.881, -4.158, 1.96], [-9.802, -2.772, 3.921], [-1.96, -2.772, 3.921], [-5.881, -2.772, 3.921], [-5.881, 2.772, 3.921], [-5.881, -8.317, 3.921], [-7.841, 4.158, 3.921], [-3.921, -6.931, 3.921], [-7.841, -6.931, 3.921], [-7.841, -1.386, 3.921], [-3.921, -1.386, 3.921], [-7.849, -0.006, 5.857], [-0.018, 0.014, 5.879], [-3.919, -0.005, 5.882], [-7.839, -5.542, 5.916], [-3.912, -5.56, 5.878], [-9.813, -4.164, 5.921], [-1.961, -4.167, 5.868], [-5.876, -4.171, 5.871], [-5.876, 1.376, 5.833], [-1.973, 1.415, 5.918], [-5.853, 2.843, 7.706], [-7.879, -1.47, 7.756], [-3.911, -6.937, 7.849], [-3.923, -1.398, 7.847], [-1.956, -2.762, 7.81], [-7.842, 4.179, 7.837], [-5.893, -2.804, 7.834], [-5.886, -8.298, 7.919], [-7.826, -6.864, 7.942], [-9.827, -2.834, 7.954], [-5.853, 1.32, 9.479], [-7.879, 0.046, 9.555], [-3.937, -5.477, 9.745], [-3.875, -0.024, 9.806], [-1.953, -4.103, 9.82], [-5.933, -4.164, 9.826], [-1.956, 1.421, 9.9], [-0.057, -0.04, 9.855], [-9.83, -4.223, 10.028], [-7.883, -5.652, 10.095], [-1.808, -2.309, 11.403], [-6.081, 2.562, 11.438], [-7.151, -0.939, 11.561], [-5.463, -2.634, 11.617], [-4.112, -6.87, 11.661], [-3.715, -1.057, 12.016], [-7.995, -7.318, 11.951], [-7.624, 4.306, 11.975], [-5.926, -8.476, 12.061], [-10.267, -2.91, 12.119], [-6.622, 0.9, 12.724], [-8.588, -1.898, 13.161], [-3.25, -5.417, 13.245], [-6.047, -3.904, 13.264], [-3.349, -8.741, 14.159], [-8.699, -4.992, 14.282], [-6.045, -6.746, 14.385], [-1.511, -0.348, 14.474], [-4.142, 1.436, 14.56], [-6.764, 3.128, 14.702], [-5.833, -9.084, 14.722], [-8.387, -7.293, 14.861], [-10.909, -5.675, 14.791], [-5.937, -1.039, 15.072], [-3.304, -2.835, 15.114], [-8.574, 0.859, 15.149], [-4.632, -4.768, 15.165], [-9.959, -1.001, 15.132], [-7.285, -2.948, 15.158], [-5.024, -2.457, 16.71], [-2.389, -4.288, 16.764], [-7.595, -0.631, 16.725], [-6.362, -4.384, 16.774], [-3.732, -6.202, 16.804], [-8.991, -2.505, 16.74], [-1.19, 0.194, 16.76], [-6.407, 3.843, 16.894], [-3.637, 1.909, 16.835], [-8.024, -6.868, 17.109], [-5.325, -8.587, 16.929], [-10.635, -4.942, 16.976], [-3.552, -0.475, 17.487], [-0.933, -2.311, 17.57], [-6.163, 1.369, 17.612], [-3.732, -3.421, 18.742], [-8.94, 0.275, 18.733], [-6.316, -1.598, 18.716], [-3.186, -8.236, 19.228], [-8.418, -4.526, 19.224], [-5.79, -6.377, 19.232], [-6.118, -4.044, 19.332], [-3.479, -5.901, 19.335], [-8.732, -2.19, 19.316], [-0.964, 0.46, 19.423], [-6.186, 4.174, 19.527], [-3.511, 2.267, 19.445], [-2.34, -1.419, 19.572], [-7.538, 2.286, 19.626], [-4.829, 0.346, 19.585], [-2.559, 0.896, 21.115], [-7.897, 4.65, 21.12], [-5.152, 2.706, 21.08], [-3.898, -1.004, 21.293], [-1.374, -2.81, 21.245], [-6.517, 0.826, 21.194], [-2.685, -7.57, 21.395], [-7.929, -3.881, 21.408], [-5.351, -5.682, 21.406], [-5.636, -3.363, 21.506], [-3.034, -5.241, 21.524], [-8.234, -1.543, 21.501], [-5.102, -8.196, 21.991], [-10.346, -4.482, 22.0], [-7.706, -6.348, 22.006], [-1.333, -0.066, 23.212], [-6.57, 3.603, 23.118], [-3.925, 1.782, 23.134], [-8.57, 0.78, 23.634], [-5.95, -1.165, 23.724], [-3.482, -3.058, 23.895], [-3.621, -0.746, 23.914], [-1.243, -2.422, 23.888], [-6.232, 1.145, 23.809], [-10.302, -1.681, 23.937], [-7.727, -3.553, 23.988], [-5.088, -5.439, 23.989], [-3.882, -9.107, 23.983], [-9.052, -5.473, 23.978], [-6.384, -7.382, 24.024]]}}], "notes_on_the_results": {"notes": ["at electron barriers under 0.13 eV the Fermi level is inside r²SCAN's own conduction band, whose electrons may hold the barrier up", "at hole barriers under 0.13 eV the Fermi level is inside r²SCAN's own valence band, whose holes may hold the barrier up", "in 1 of its 4 cells the two crystals have mixed, so the interface isn't abrupt: the barrier there is that of the mixed layer found, and not of the contact's own crystal and face, and the interface energy includes the heat of that reaction, as far as this thin cell and short search let it go", "the search could add or remove atoms at the chemical potentials given, as if from a reservoir, and the interface energy includes what that gained; had the two crystals been their only source, with pure elements left over, the same cells would give 1.28 J/m², or less if those elements reacted in turn"]}, "run_times": ["structure search with the learned potential PET-MAD, 5 runs (125 to 228 atoms): 638 to 1,538 s each on 16 vCPUs (AMD EPYC, Intel Xeon).", "r²SCAN relaxation in our DFT code, 4 runs (125 to 228 atoms): 350 to 2,232 s each on 16 vCPUs (AMD EPYC, Intel Xeon).", "r²SCAN single point in our DFT code (125 atoms): 373 s on 16 vCPUs (AMD EPYC).", "r²SCAN single point in our DFT code, 3 runs (180 to 228 atoms): 169 to 377 s each on 60 vCPUs (AMD EPYC, Intel Xeon)."]}